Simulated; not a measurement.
{"formula": "Cs2LaNp3O12", "space_group": "R-3m", "property": "band gap", "method": {"name": "HSE06, without phonons or spin–orbit coupling", "program": "dft", "known_error": "We have no test on such magnets, and in our tests on four magnetic dioxides of actinides HSE06 missed the measured gap by 0.3 eV on average."}, "notes": ["The least direct gap is taken within one spin.", "HSE06's band edges were sought on its k-mesh, at points where the ground state's bands lie at or near their edges, and where its own levels pointed to a narrower gap. So a place that symmetry doesn't fix is usually taken from those bands, and is only rough.", "HSE06 with spin–orbit coupling isn't set up here for magnets.", "Spin–orbit coupling, which is left out, splits a partly filled f shell, and may change this gap markedly.", "Coordinates of k are in the reciprocal axes of the conventional cell.", "The remaining notes are on the crystal's structure and ground state.", "A partly filled 5f shell has several states in r²SCAN, and a calculation can end in one that is up to 0.1 eV per atom above the lowest, with another gap and another ranking of the magnetic orders.", "The ground state's moments on neptunium are the spins alone, without the orbital moments that spin–orbit coupling brings. The real moments on neptunium, and their order, may be quite different, or they may vanish.", "r²SCAN can give a metal moments that are too large, or that the real one lacks, and can choose the wrong order."], "caution": "Some of these results are doubtful; see the notes after them.", "values": {"band_gap_eV": 2.38, "gap_type": "indirect, but nearly direct", "valence_top_at": "near k = (0.2, 0.2, 0)", "conduction_bottom_at": "zone-boundary point k = (0, 0, 1.5)", "least_direct_gap_eV": 2.4, "least_direct_gap_at": "near k = (0.2, 0.2, 0)", "band_gap_with_spin_orbit_eV": null, "sizes_of_the_largest_moments_within_atomic_spheres_μB": {"Np": 0.92}}, "structure": {"cell": {"a": 8.062, "c": 18.516}, "sites": [["Cs", "6c", 0, 0, 0.3842], ["La", "3a", 0, 0, 0], ["Np", "9d", 0.5, 0, 0.5], ["O", "18h", 0.1252, 0.8748, 0.1733], ["O", "18h", 0.1519, 0.8481, 0.9362]], "relaxed_in": "r²SCAN", "starting_structure": "a calculated one from the Alexandria database"}, "ground_state": {"method": "r²SCAN", "program": "dft", "energy_above_hull_meV_per_atom": 27, "band_gap_eV": 0.0, "band_gap_with_spin_orbit_eV": 0.0, "magnetic_order": "ferrimagnetic", "kind_of_order_is_decided_in_this_method": false}, "notes_on_the_results": {"notes": ["Both edges belong to the minority spin.", "HSE06's state is the lower of two that were found with the d or f orbitals filled differently, by 32 meV per atom.", "HSE06's run for the gap ends with other moments than the ground state's: the net moment per formula unit goes from 0.61 to 2.00 μB.", "The structure was relaxed as a metal's, since r²SCAN leaves it no gap.", "The remaining notes are on the crystal's structure and ground state.", "The magnetic order is undecided, since the lowest states are too close to rank with confidence.", "The ground state's Fermi level lies less than 0.1 eV above a gap of about 0.7 eV, with 2 electrons between them for every 18 atoms, and less than 0.1 eV below a gap of about 1.2 eV, with 1 hole between them for every 18 atoms. r²SCAN puts the filled 5f levels of neptunium too high and the empty ones too low, which can close a gap, and then makes its magnetic order unreliable. Such salts are usually insulators, so the real crystal may well have a gap."]}, "run_times": {"this_property": ["HSE06 single point with band energies (18 atoms, 50 k-points, bands at 8 k-points, spin-polarised): 22 min on 16 vCPUs (AMD EPYC).", "HSE06 single point with band energies, 2 runs (18 atoms, 50 k-points, spin-polarised): 6.6 min (bands at 8 k-points) and 12 min (bands at 18 k-points) on 32 vCPUs (AMD EPYC).", "PBEsol+U single point, 2 runs (18 atoms, 2×2×2 k-mesh, spin-polarised): 20 s to 1.8 min each on 4 vCPUs (Intel Xeon).", "PBEsol+U search for the lowest filling of the orbitals (18 atoms, 2×2×2 k-mesh, spin-polarised, light settings): 65 s on 4 vCPUs (Intel Xeon).", "Together these used 16 vCPU-hours."]}}